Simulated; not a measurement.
{"formula": "EuBrCl2", "space_group": "Pm", "property": "magnetic ground state among collinear orders", "method": {"name": "r²SCAN+rVV10", "program": "dft", "known_error": "On compounds whose moments are Eu's in our tests, it told rightly whether a magnet has a net moment or is an antiferromagnet in 40 of 65, gave a net moment to 25 of the 51 antiferromagnets, and gave moments to all 6 that have no magnetic order. Its competing phases and elements may have used any of our builds. Put on one zero, their energies agreed within 0.13 meV per atom in nine of ten, but about one magnetic run in fifty ended in another state."}, "notes": ["The moments are spins alone, and a site's is that within a sphere whose radius is about 0.4 of its atom's shortest bond.", "A label such as Eu1 counts that element's sites, in the structure's order.", "The polarisation is averaged over about 0.1 eV.", "r²SCAN can make the volume of a compound of divalent Eu 5% too small. It also binds trivalent Eu too weakly, by about 0.6 eV for each Eu atom beyond its usual error, in our test against measurement."], "caution": "Some of these results are doubtful; see the notes after them.", "values": {"magnetic_order": "ferromagnetic", "kind_of_order_is_decided_in_this_method": true, "net_moment_μB_per_formula_unit": 6.0, "magnetisation_T": 0.67, "site_moments_μB": {"Eu1": 6.3, "Eu2": 6.3, "Br1": -0.17, "Br2": -0.17, "Cl1": -0.06, "Cl2": -0.13, "Cl3": -0.11, "Cl4": -0.08}, "spin_polarisation_at_fermi_level_percent": 98, "whole_band_gap_of_the_insulating_spin_eV": 4.64, "list_of_orders": [{"order": "parallel spins", "energy_meV_per_magnetic_atom": 0}, {"order": "spins opposed in none of the Eu1–Eu1 pairs at 4.24 Å, all of the Eu1–Eu2 pairs at 4.73 Å, none at 4.90 Å and none at 4.94 Å", "energy_meV_per_magnetic_atom": 4.8}, {"order": "spins opposed in none of the Eu1–Eu1 pairs at 4.24 Å, none of the Eu1–Eu2 pairs at 4.73 Å, all at 4.90 Å and none at 4.94 Å", "energy_meV_per_magnetic_atom": 6.2}, {"order": "spins opposed in all of the Eu1–Eu1 pairs at 4.24 Å, half of the Eu1–Eu2 pairs at 4.73 Å, half at 4.90 Å and half at 4.94 Å", "energy_meV_per_magnetic_atom": 18.0}]}, "structure": {"cell": {"a": 7.521, "b": 4.238, "c": 7.523, "beta": 118.83}, "sites": [["Eu", "1a", 0, 0, 0], ["Eu", "1b", 0.33, 0.5, 0.6777], ["Br", "1a", 0.0219, 0, 0.4119], ["Br", "1a", 0.573, 0, 0.6101], ["Cl", "1a", 0.3618, 0, 0.9462], ["Cl", "1b", 0.2578, 0.5, 0.2442], ["Cl", "1b", 0.7402, 0.5, 0.0111], ["Cl", "1b", 0.9755, 0.5, 0.7337]], "relaxed_in": "r²SCAN+rVV10", "starting_structure": "a guess, made by putting other elements into another crystal's structure, and relaxing or resizing it with learned potentials"}, "ground_state": {"method": "r²SCAN+rVV10", "program": "dft", "energy_above_hull_meV_per_atom": 80}, "notes_on_the_results": {"notes": ["By their coarse meshes of k-points, the list's energies can be several meV off.", "Its Eu has a moment of about 6 μB, which marks it as trivalent, or nearly so. The real trivalent ion has no moment in its ground state, since its orbital moment, which is left out here, cancels its spin. r²SCAN+rVV10 also puts its one empty majority-spin 4f level at or just above the Fermi level, which closes any real gap or makes it far too narrow.", "This is the lowest state found from ten collinear starts. The list's distances and energies, per Eu, are from rougher runs with fewer k-points, on the structure relaxed from parallel spins. With the full k-points, and relaxed only where that promised a gain, the best other state lies 4.8 meV per Eu higher. The list leaves out further states, from +7.7 up.", "It is a half-metal, with its gap in the minority spin. r²SCAN puts europium's filled 4f states too high, which often closes a gap, and then makes its magnetic order and spin polarisation unreliable. In that functional the crystal's electrons nearly fill whole bands, so the real one may well be a semiconductor.", "r²SCAN+rVV10 can choose the wrong magnetic order in a metal."]}}